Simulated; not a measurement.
{"formula": "RbBeScSe3", "space_group": "P2_1/m", "property": "spin–orbit splittings at the band edges", "method": {"name": "r²SCAN with spin–orbit coupling", "program": "dft", "known_error": "In our tests on 11 semiconductors with no atom heavier than tellurium, r²SCAN's split-off energies were typically 5% under the measured ones (in Carrier and Wei, arXiv:cond-mat/0403409), while its gaps are usually too narrow, and its spin splittings have had only one test against measurement (Sakano et al., arXiv:1205.3005)."}, "notes": ["The bands, and so the gap, were made self-consistent with spin–orbit coupling, with no atom moved.", "The crystal has an inversion, which with time reversal keeps every level twofold, so no band's spins are split.", "The remaining notes are on the crystal's structure and ground state.", "The gap in r²SCAN+rVV10 is typically 20 to 30% too narrow, by our tests."], "caution": "The crystal's structure or ground state is in some doubt; see the notes after the results.", "values": {"r²SCAN_gap_without_the_coupling_eV": 1.96, "r²SCAN_gap_with_the_coupling_eV": 1.87, "valence_top_at": "Γ", "conduction_bottom_at": "Γ", "valence_spin_splitting_meV": 0, "valence_spin_splitting_coefficient_α_eV_Å": 0, "conduction_spin_splitting_meV": 0, "conduction_spin_splitting_coefficient_α_eV_Å": 0}, "structure": {"cell": {"a": 9.208, "b": 3.847, "c": 9.401, "beta": 112.03}, "sites": [["Rb", "2e", 0.2131, 0.25, 0.2422], ["Be", "2e", 0.0795, 0.25, 0.606], ["Sc", "2e", 0.6679, 0.25, 0.138], ["Se", "2e", 0.1224, 0.25, 0.8523], ["Se", "2e", 0.5237, 0.25, 0.8351], ["Se", "2e", 0.8186, 0.25, 0.4611]], "relaxed_in": "r²SCAN+rVV10", "starting_structure": "a calculated one from the Alexandria database"}, "ground_state": {"method": "r²SCAN+rVV10", "program": "dft", "energy_above_hull_meV_per_atom": 22, "magnetic_order": "none"}, "notes_on_the_results": {"notes": ["Without the coupling, neither edge is a threefold level that lies clear of the other bands, so no split-off energy is given.", "The remaining notes are on the crystal's structure and ground state.", "The crystal lies 22 meV per atom above another structure of this formula, one from OQMD in space group Cmcm."]}, "run_times": {"this_property": ["r²SCAN single point, 2 runs (12 atoms): 17 s (36 k-points) and 25 s (120 k-points) on 4 vCPUs (Intel Xeon).", "r²SCAN single point with band energies (12 atoms, 36 k-points, bands at 85 k-points): 14 s on 16 vCPUs (Intel Xeon).", "r²SCAN single point with band energies (12 atoms, 36 k-points, bands at 22 k-points): 19 s on 4 vCPUs (Intel Xeon).", "r²SCAN+SOC single point with band energies (12 atoms, 36 k-points, with a search for the band edges over many further k-points): 26 s on 16 vCPUs (Intel Xeon).", "Together these used 15 vCPU-minutes."]}}